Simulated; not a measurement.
{"formula": "CaAuAl", "space_group": "Pnma", "property": "phonon-limited electrical resistivity", "method": {"name": "Harmonic phonons and their coupling to the electrons by linear response in PBEsol, with spin–orbit coupling, and then the Boltzmann equation, whose result our own script scales to the converged plasma energy", "program": "dft", "known_error": "In our tests on 16 heavy metals it gave 0.6 to 1.3 times the measured resistivities, and typically 0.85 times."}, "notes": ["The mesh of phonons stands for a supercell 12 Å wide. The electrons' smearing of 0.4 eV, with which the phonons were calculated, can hide a weak charge-density wave. For the sums over the Fermi surface, the phonons and their coupling were interpolated onto a much denser mesh.", "The resistivity that is given without an axis is the inverse of the conductivity's mean over directions, the mean free path is a mean too, and the plasma energy a root mean square.", "The mean free path isn't scaled to the converged plasma energy, and its convergence with the mesh for the Fermi surface wasn't checked. With an eighth of the points on the mesh for the Fermi surface, the resistivity comes out within 1%, and the wire's differs by under 1%. The full mesh's density of states is within 3% of the converged one. The phonons' own mesh wasn't refined. At q = (0, 0, 0.5), q = (0, 0.5, 0.5), q = (0.5, 0, 0.5) and q = (0.5, 0.5, 0.5) in the reciprocal axes of the cell that is given, where a distortion would double the primitive cell, the phonons are merely interpolated, so an instability there could be missed.", "In our tests on 19 superconductors, which were without spin–orbit coupling, λ in PBEsol missed the value inferred from experiment by a factor of 1.4 on average.", "It's in PBEsol since we don't run r²SCAN's linear response with spin–orbit coupling."], "caution": "Some of these results are doubtful; see the notes after them.", "structure": {"cell": {"a": 7.286, "b": 4.511, "c": 7.758}, "sites": [["Ca", "4c", 0.0164, 0.25, 0.1808], ["Au", "4c", 0.2909, 0.25, 0.8839], ["Al", "4c", 0.1513, 0.25, 0.5662]], "relaxed_in": "r²SCAN", "starting_structure": "a calculated one from the Materials Project"}, "values": {"resistivity_300K_microohm_cm": 26, "resistivity_by_axis_300K_microohm_cm": {"a": 34, "b": 20, "c": 28}, "resistivity_rise_300K_percent_per_K": 0.36, "resistivity_77K_microohm_cm": 4.2, "resistivity_of_8nm_wire_along_best_of_three_axes_300K_microohm_cm": 33, "current_weighted_mean_free_path_300K_nm": 8.8, "drude_lifetime_300K_fs": 15, "electronic_thermal_conductivity_by_wiedemann_franz_300K_W_per_m_K": 29, "plasma_energy_eV": 3.6, "plasma_energy_by_axis_eV": {"a": 3.1, "b": 4.1, "c": 3.4}, "root_mean_square_fermi_speed_1e6_m_per_s": 0.51, "states_of_both_spins_at_fermi_level_per_eV_per_atom": 0.39, "electron_phonon_coupling_lambda": 0.28, "transport_electron_phonon_coupling": 0.28, "phonon_energy_below_which_half_of_the_transport_coupling_lies_meV": 17, "phonon_energy_below_which_half_of_the_resistivity_at_77K_lies_meV": 8.8}, "ground_state": {"method": "r²SCAN", "program": "dft", "energy_above_hull_meV_per_atom": 0, "magnetic_order": "none"}, "notes_on_the_results": {"notes": ["The values aren't for the structure given, but for the one to which it relaxes again in PBEsol without spin–orbit coupling, where its volume is 1.9% smaller.", "In μΩ cm, the resistivity is 1207 times the transport coupling, λ_tr, over the square of the plasma energy in eV, times 0.95 for how fully 300 K excites the phonons, and times 1.01 for the rest: the current favours the states that scatter least, and the bands change within kT of the Fermi level. The rise with temperature and the value at 77 K are by Ziman's formula, which at 77 K lay 10 to 80% above the full Boltzmann equation in our tests.", "The wire is a square one along b, the best of three directions at right angles, whose walls scatter every electron diffusely. Wires in other directions may differ: in our two tests on cubic metals, they gave up to 7% more in NiAl, and about twice as much in ReO₃."]}, "run_times": {"this_property": ["PBEsol single point, 2 runs (12 atoms): 12 s (54 k-points) and 19 s (360 k-points) on 4 vCPUs (Intel Xeon).", "PBEsol relaxation (12 atoms, 160 k-points, 5 steps): 6 s on 16 vCPUs (AMD EPYC).", "PBEsol+SOC DFPT electron–phonon coupling with its ground state, Boltzmann resistivity and Eliashberg equations (12 atoms, 216 k-points, 8-point q-mesh, 4,096-point fine k- and q-mesh): 7.2 h on 60 vCPUs (Intel Xeon).", "Together these used 430 vCPU-hours."]}}